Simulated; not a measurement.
{"formula": "Cr2MoO8", "space_group": "Cmm2", "property": "electric field gradients and quadrupole couplings", "method": {"name": "r²SCAN+U+rVV10 (U = 1 eV on Cr and 2.7 eV on Mo)", "program": "dft", "known_error": "In our tests on 74 crystals, none a known magnet or with a U, 83 quadrupole couplings lay typically 10% from the measured ones, but small ones can be far off, and in four salts with nearly degenerate d orbitals Fe's Mössbauer splittings were mostly 1.6 to 3 times too large."}, "notes": ["The gradients are for atoms at rest. Vzz is the tensor's principal value of largest size. A coupling is the size of eQVzz/h, for the isotope's tabulated quadrupole moment Q (Stone, IAEA, INDC(NDS)-0833, 2021). A site's number counts its element's sites in the structure's order.", "The gradients are those of the magnetic state, whose order, uneven filling of the orbitals or slight distortion can give a site a gradient or an asymmetry that the structure's symmetry forbids. Where it makes a site's atoms differ, the largest is given. An NQR line leaves out the hyperfine field of that order, which would split it.", "The remaining notes are on the crystal's structure and ground state.", "In our tests on oxides, the gap in r²SCAN with a U missed measured ones by 0.5 eV on average, and was about as often too wide as too narrow.", "r²SCAN+U+rVV10 can choose the wrong magnetic order, or give one to a crystal that really has none."], "caution": "Some of these results are doubtful; see the notes after them.", "values": {"sites": {"Cr": {"Vzz_1e21_V_per_m2": 11.4, "asymmetry": 0.57, "isotope": "53Cr", "quadrupole_coupling_size_MHz": 41.3, "highest_NQR_line_MHz": 21.7}, "Mo": {"Vzz_1e21_V_per_m2": 17.3, "asymmetry": 0.23, "isotope": "95Mo", "quadrupole_coupling_size_MHz": 9.2, "highest_NQR_line_MHz": 2.73}, "O1": {"Vzz_1e21_V_per_m2": -0.83, "asymmetry": 0.68, "Vzz_axis": "along a", "isotope": "17O", "quadrupole_coupling_size_MHz": 0.511, "highest_NQR_line_MHz": 0.143}, "O2": {"Vzz_1e21_V_per_m2": 5.61, "asymmetry": 0.28, "Vzz_axis": "along a", "isotope": "17O", "quadrupole_coupling_size_MHz": 3.47, "highest_NQR_line_MHz": 1.03}, "O3": {"Vzz_1e21_V_per_m2": 6.0, "asymmetry": 0.19, "Vzz_axis": "towards a neighbouring Cr", "isotope": "17O", "quadrupole_coupling_size_MHz": 3.71, "highest_NQR_line_MHz": 1.11}, "O4": {"Vzz_1e21_V_per_m2": -1.59, "asymmetry": 0.88, "Vzz_axis": "at 73° to its shortest bond (to Cr)", "isotope": "17O", "quadrupole_coupling_size_MHz": 0.985, "highest_NQR_line_MHz": 0.266}, "O5": {"Vzz_1e21_V_per_m2": -5.71, "asymmetry": 0.85, "Vzz_axis": "along c", "isotope": "17O", "quadrupole_coupling_size_MHz": 3.53, "highest_NQR_line_MHz": 0.958}}}, "structure": {"cell": {"a": 3.636, "b": 18.58, "c": 4.253}, "sites": [["Cr", "4e", 0, 0.1899, 0], ["Mo", "2a", 0, 0, 0.0661], ["O", "2a", 0, 0, 0.6685], ["O", "2b", 0, 0.5, 0.1741], ["O", "4e", 0, 0.101, 0.137], ["O", "4e", 0, 0.1872, 0.6364], ["O", "4e", 0, 0.2908, 0.0957]], "relaxed_in": "r²SCAN+U+rVV10 (U = 1 eV on Cr and 2.7 eV on Mo)", "starting_structure": "a calculated one from the Alexandria database"}, "ground_state": {"method": "r²SCAN+U+rVV10", "program": "dft", "energy_above_hull_meV_per_atom": 122, "magnetic_order": "antiferromagnetic"}, "notes_on_the_results": {"notes": ["By Löwdin's projections, O2's p orbital along the axis of Vzz holds 1.52 electrons, and the two across it 1.66 each on average; O3's p orbital along the axis of Vzz holds 1.51 electrons, and the two across it 1.66 each on average; O5's p orbital along the axis of Vzz holds 1.72 electrons, and the two across it 1.58 each on average. These counts move charge from anions to cations, so they compare only between sites with like neighbours, and to about 0.03 electron. In our tests an imbalance of under 0.2 electron followed the gradient poorly.", "Where the asymmetry is near 1, Vzz's sign and axis say little.", "The remaining notes are on the crystal's structure and ground state.", "Another structure of this formula, one from Alexandria in space group Cm, lies 25 meV per atom below the crystal.", "The electrons with a U may settle in several states, and this is the lowest that a search found in this cell."]}, "run_times": {"this_property": ["r²SCAN+U+rVV10 single point with electric field gradients (22 atoms, 120 k-points, spin-polarised): 19 s on 16 vCPUs (AMD EPYC).", "r²SCAN+U+rVV10 single point (22 atoms, 120 k-points, spin-polarised): 43 s on 16 vCPUs (AMD EPYC).", "Together these used 17 vCPU-minutes."]}}